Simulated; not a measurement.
{"formula": "Ag2CdGeS4", "space_group": "Pmn2_1", "property": "point defect", "of": {"defect": "S vacancy", "site": ["S", "4b", 0.2317, 0.8308, 0.8778]}, "method": {"name": "HSE06 supercell at one k-point, with the atoms held where r²SCAN left them after a search in PBEsol, and corrected for its size", "program": "VASP 6.6.1, with our DFT code for the band gap and the permittivities, and pydefect 0.10.1 for the correction", "known_error": "Seven anion vacancies' levels were 0.5 eV from measured ones on average."}, "notes": ["Charges from +2 to 0 were calculated, in a supercell of 48 atoms whose images lie 9.7 Å apart. There, at one mean-value k-point, away from Γ, VASP relaxed nine defect structures with PBEsol, and then, with r²SCAN, the best at each charge that the defect held. A relaxation stops, often at its first step in the second functional, once it is predicted to gain under 4 meV more in the first or 8 meV in the second, and that gain is counted. One that runs out of steps may have up to 50 meV left. The size correction (after Kumagai and Oba) uses a static permittivity of 8.6 to 9.6 by axis. Of three sites it is on the one that is lowest at a charge of +2, by 0.04 and 0.26 eV in PBEsol. Its other charges were started only there, and on another site its levels may differ.", "The remaining notes are on the crystal's structure and ground state.", "r²SCAN puts Cu's and Ag's filled d levels too high, so such a compound's gap is typically 0.6 to 1.1 eV too narrow, and can close."], "caution": "Some of these results are doubtful; see the notes after them.", "values": {"host_band_gap_eV": 1.76, "stable_charges": [2, 0], "further_charges_may_be_stable": true, "transition_levels": [{"charges": "+2/0", "above_valence_band_eV": 0.6, "below_conduction_band_eV": 1.16}]}, "structure": {"cell": {"a": 7.79, "b": 7.096, "c": 6.656}, "sites": [["Ag", "4b", 0.242, 0.1725, 0], ["Cd", "2a", 0, 0.3583, 0.4812], ["Ge", "2a", 0, 0.6734, 0.9847], ["S", "2a", 0, 0.3809, 0.8657], ["S", "2a", 0, 0.68, 0.319], ["S", "4b", 0.2317, 0.8308, 0.8778]], "relaxed_in": "r²SCAN", "starting_structure": "a calculated one from the Materials Project"}, "ground_state": {"method": "r²SCAN", "program": "our DFT code", "energy_above_hull_meV_per_atom": 0, "magnetic_order": "none"}, "notes_on_the_results": {"notes": ["VASP then ran HSE06 on three of the defect's structures and on the perfect cell, with the atoms held. Those are the states that were stable in r²SCAN or might become so, and the hybrid hasn't tested any other charge. The valence-band top is the perfect cell's highest level, moved by r²SCAN's step from its k-point to the true top, and the gap of 1.8 eV is HSE06's by our DFT code.", "As the Fermi level rises through the gap, the defect's charge seems to go from +2 to 0. (+2/0) lies 0.60 eV above the valence-band top and 1.16 eV below the conduction-band bottom. It takes more than one electron at once (negative U), and there the charge +1 lies 0.22 eV higher. No negative state was found to be stable in the gap.", "Counting from the valence-band top, the study from r²SCAN's energies, in the same gap, has (+2/0) at 0.55 eV.", "At a charge of +2, its nearest Ge (at first 2.24 Å away) moves about 0.8 Å outwards, its 2 nearest Ag (at first 2.52 to 2.56 Å away) move about 0.7 Å outwards, and its nearest Cd (at first 2.58 Å away) moves about 0.85 Å outwards. At a charge of 0, its nearest Ge (at first 2.24 Å away) moves about 0.5 Å inwards, its 2 nearest Ag (at first 2.52 to 2.56 Å away) move about 0.6 Å outwards, and its nearest Cd (at first 2.58 Å away) moves about 0.85 Å outwards.", "No run was made at a negative charge, since the search stops where PBEsol shows no level of the defect's own for more electrons, so such a state isn't ruled out.", "The study in r²SCAN has these doubts, which the hybrid hasn't tested. A separate search, for the crystal's doping limits, found this defect lower, with a formation energy at the valence-band top of 2.84 eV at a charge of −1 and 4.88 eV at −2, though perhaps on another site. So a stable charge or a level may be missing or wrong here.", "Another form of this crystal is 3 meV per atom lower, so this one may be unstable to a distortion that this supercell can't hold."]}, "run_times": {"this_property": ["Our DFT code, r²SCAN single point (16 atoms, 36 k-points): 12 s on 4 vCPUs (AMD EPYC).", "Our DFT code, HSE06 single point (16 atoms, 54 k-points): 1.9 min on 16 vCPUs (AMD EPYC).", "Our DFT code, r²SCAN single point with band energies (16 atoms, 54 k-points, bands at 4 k-points): 22 s on 4 vCPUs (AMD EPYC).", "Our DFT code, r²SCAN DFPT Γ-point phonons, permittivity and Born charges with their ground state (16 atoms, 72 k-points, 294-point k-mesh for the density and further k-points of its own for the field's response): 6.5 min on 16 vCPUs (Intel Xeon).", "pydefect, finite-size charge corrections, 10 runs: 2 s each on 4 vCPUs, summing to 20 s.", "Its runs, timed or not, include those on the perfect crystal, and the semilocal search for the defect's structures."]}}